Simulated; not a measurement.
{"formula": "Sc5Te", "space_group": "P4/mmm", "property": "relaxed structure and formation energy", "method": {"name": "r²SCAN", "program": "dft", "known_error": "On alloys and other crystals with few anions or none in our tests, it missed measured formation enthalpies by 0.05 eV per atom and volumes by 1.5% on average. Its competing phases and elements may have used any of our builds. Put on one zero, their energies agreed within 0.13 meV per atom in nine of ten, but about one magnetic run in fifty ended in another state."}, "notes": ["A learned potential took the relaxation's first steps, and DFT finished it. No distortion of lower symmetry was looked for, except any that an order of spins or orbitals brings, so the crystal may be unstable against one.", "The values with spin–orbit coupling rest on a further run, with no atom moved and the spins started along c. All the others leave it out.", "The hull is built from a list of measured and predicted phases of these elements, in the same method. Most of those were relaxed by a learned potential and then loosely by DFT, which in a few left the potential's cell as it was.", "In our tests the cohesive energies of 22 transition metals missed by 0.4 eV per atom on average, and a compound carries its elements' errors in proportion.", "The states at the Fermi level are averaged over about 0.1 eV.", "A label such as Sc1 counts that element's sites, in the structure's order.", "The formation energy is relative to hcp Sc (ferromagnetic in r²SCAN, unlike the real metal; the moments lower that metal by about 40 meV per Sc atom) and trigonal Te.", "Our list of phases has no other structure of this formula, so none was compared."], "caution": "Some of these results are doubtful; see the notes after them.", "structure": {"cell": {"a": 3.795, "c": 10.02}, "sites": [["Sc", "1a", 0, 0, 0], ["Sc", "2g", 0, 0, 0.3441], ["Sc", "2h", 0.5, 0.5, 0.1678], ["Te", "1d", 0.5, 0.5, 0.5]], "relaxed_in": "r²SCAN", "before_relaxation": {"source": "a calculated one from the Alexandria database", "space_group": "P4/mmm", "cell": {"a": 3.782, "c": 10.021}, "sites": [["Sc", "1a", 0, 0, 0], ["Sc", "2g", 0, 0, 0.3422], ["Sc", "2h", 0.5, 0.5, 0.1667], ["Te", "1d", 0.5, 0.5, 0.5]]}}, "values": {"formation_energy_eV_per_atom": -0.378, "energy_above_hull_meV_per_atom": 87, "cohesive_energy_eV_per_atom": 4.11, "band_gap_eV": 0.0, "states_at_fermi_level_per_eV_per_atom": 0.92, "unenhanced_sommerfeld_coefficient_mJ_per_K2_per_mol_of_atoms": 2.16, "density_g_per_cm3": 4.05, "volume_Å3_per_atom": 24.06, "magnetic_order": "ferrimagnetic", "kind_of_order_is_decided_in_this_method": false, "net_moment_μB_per_formula_unit": 0.33, "formation_energy_with_spin_orbit_eV_per_atom": -0.374, "band_gap_with_spin_orbit_eV": 0.0, "dimensions_of_bonding": 3, "is_polar": false, "nearest_neighbours_Å": {"Sc–Te": 3.11, "Sc–Sc": 3.12}, "neighbours": {"Sc1": "10 Sc (8 at 3.17 and 2 at 3.45 Å)", "Sc2": "4 Te at 3.11 Å and 6 Sc (1 at 3.12, 4 at 3.21 and 1 at 3.45 Å)", "Sc3": "9 Sc (4 at 3.17, 4 at 3.21 and 1 at 3.36 Å) and 1 Te at 3.33 Å", "Te": "10 Sc (8 at 3.11 and 2 at 3.33 Å)"}, "lowest_mixture_of_other_formulas": [{"formula": "Sc8Te3", "space_group": "C2/m", "share_of_atoms": 0.611, "formation_energy_eV_per_atom": -0.761, "structure_is_from": "the Materials Project"}, {"formula": "Sc", "share_of_atoms": 0.389}], "energy_above_that_mixture_meV_per_atom": 87}, "notes_on_the_results": {"notes": ["Through its 4 Te, Sc2 shares a face with 1 Sc, edges with 8 Sc, and corners with 16 Sc (Sc–Te–Sc 60 to 180°). Through its 1 Te, Sc3 shares corners with 9 Sc (Sc–Te–Sc 60 to 180°).", "The magnetic order is undecided, since the lowest states are too close to rank with confidence. DFT often gives a metal weak moments that the real one lacks, so this one's may not be real.", "In its magnetic order, a distortion strains the crystal by up to 0.3% and shifts atoms by up to 0.07 Å, which is averaged out in the structure that is given. Before that averaging, half of Sc2 has 4 Te at 3.12 Å and half has 4 Te at 3.09 Å.", "Its states at the Fermi level have no value with spin–orbit coupling, since the ground state and the further runs with it and without it don't all have the same net moment, which may or may not be the coupling's doing."]}, "run_times": {"relaxation_and_ground_state": ["The learned potential PET-MAD, first guess at the structure, which DFT may not use (6 atoms): 14 s on 4 vCPUs (AMD EPYC).", "r²SCAN single point, 15 runs: from 10 s (6 atoms, 324 k-points, light settings) to 52 s (12 atoms, 192 k-points, spin-polarised, light settings) on 4 vCPUs (AMD EPYC), summing to 8.5 min.", "r²SCAN single point, 6 runs (12 atoms, spin-polarised): from 20 s (192 k-points, light settings) to 50 s (400 k-points) on 16 vCPUs (AMD EPYC), summing to 3.2 min.", "r²SCAN relaxation, 3 runs (spin-polarised): from 15 s (6 atoms, 256 k-points, 5 steps) to 1.8 min (12 atoms, 400 k-points, 6 steps) on 16 vCPUs (AMD EPYC), summing to 2.5 min.", "r²SCAN single point (12 atoms, 200 k-points, spin-polarised, light settings): 28 s on 16 vCPUs (AMD EPYC).", "r²SCAN single point with band energies (12 atoms, 400 k-points, bands at 155 k-points, spin-polarised): 59 s on 16 vCPUs (AMD EPYC).", "r²SCAN single point with density of states (12 atoms, 64 k-points, 512-point k-mesh for the density of states, spin-polarised): 25 s on 16 vCPUs (AMD EPYC).", "r²SCAN+SOC single point with density of states (12 atoms, 64 k-points, 512-point k-mesh for the density of states): 4.3 min on 16 vCPUs (AMD EPYC).", "Together these used 3.7 vCPU-hours."]}}